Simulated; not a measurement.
{"formula": "CaNi2Al5", "space_group": "Immm", "property": "relaxed structure and formation energy", "method": {"name": "r²SCAN", "program": "dft", "known_error": "On alloys and other crystals with few anions or none in our tests, it missed measured formation enthalpies by 0.05 eV per atom and volumes by 1.5% on average. Its competing phases and elements may have used any of our builds. Put on one zero, their energies agreed within 0.13 meV per atom in nine of ten, but about one magnetic run in fifty ended in another state."}, "notes": ["A learned potential took the relaxation's first steps, and DFT finished it. No distortion of lower symmetry was looked for, except any that an order of spins or orbitals brings, so the crystal may be unstable against one.", "The hull is built from a list of measured and predicted phases of these elements, in the same method. Most of those were relaxed by a learned potential and then loosely by DFT, which in a few left the potential's cell as it was.", "In our tests the cohesive energies of 22 transition metals missed by 0.4 eV per atom on average, and a compound carries its elements' errors in proportion.", "The states at the Fermi level are averaged over about 0.1 eV.", "A label such as Al1 counts that element's sites, in the structure's order.", "The formation energy is relative to fcc Ca, ferromagnetic fcc Ni and fcc Al.", "Our list of phases has no other structure of this formula, so none was compared."], "structure": {"cell": {"a": 3.928, "b": 7.077, "c": 9.575}, "sites": [["Ca", "2a", 0, 0, 0], ["Ni", "4j", 0.5, 0, 0.2625], ["Al", "2d", 0.5, 0, 0.5], ["Al", "8l", 0, 0.1894, 0.3391]], "relaxed_in": "r²SCAN", "before_relaxation": {"source": "a calculated one, made by putting other elements into a structure from the Materials Project or the Crystallography Open Database and relaxing it with the learned potential PET-OMat", "space_group": "Immm", "cell": {"a": 3.918, "b": 7.176, "c": 9.594}, "sites": [["Ca", "2a", 0, 0, 0], ["Ni", "4j", 0.5, 0, 0.2593], ["Al", "2d", 0.5, 0, 0.5], ["Al", "8l", 0, 0.1896, 0.3418]]}}, "values": {"formation_energy_eV_per_atom": -0.511, "energy_above_hull_meV_per_atom": 24, "cohesive_energy_eV_per_atom": 4.18, "band_gap_eV": 0.0, "states_at_fermi_level_per_eV_per_atom": 0.33, "unenhanced_sommerfeld_coefficient_mJ_per_K2_per_mol_of_atoms": 0.78, "density_g_per_cm3": 3.65, "volume_Å3_per_atom": 16.64, "magnetic_order": "none", "dimensions_of_bonding": 3, "is_polar": false, "nearest_neighbours_Å": {"Ni–Al": 2.27, "Ca–Ni": 3.19}, "neighbours": {"Ca": "4 Ni at 3.19 Å, 14 Al (8 at 3.33, 4 at 3.51 and 2 at 3.54 Å) and 2 Ca at 3.93 Å", "Ni": "7 Al (1 at 2.27, 2 at 2.40 and 4 at 2.49 Å) and 2 Ca at 3.19 Å", "Al1": "2 Ni at 2.27 Å (180° apart), 8 Al at 2.83 Å and 2 Ca at 3.54 Å", "Al2": "3 Ni (1 at 2.40 and 2 at 2.49 Å), 6 Al at 2.68 to 3.08 Å and 3 Ca (2 at 3.33 and 1 at 3.51 Å)"}, "shortest_distances_of_other_pairs_Å": {"Ni–Ni": 3.93}, "lowest_mixture_of_other_formulas": [{"formula": "Ni2Al3", "space_group": "P-3m1", "share_of_atoms": 0.625, "formation_energy_eV_per_atom": -0.64, "structure_is_from": "the Materials Project"}, {"formula": "CaAl2", "space_group": "Fd-3m", "share_of_atoms": 0.375, "formation_energy_eV_per_atom": -0.363, "structure_is_from": "the Materials Project"}], "energy_above_that_mixture_meV_per_atom": 24}, "notes_on_the_results": {"notes": ["The relaxed crystal is itself among the listed phases, one from OQMD.", "No lower state came from starting with parallel spins."]}, "run_times": {"relaxation_and_ground_state": ["r²SCAN single point, 5 runs (8 atoms): from 7 s (288 k-points, light settings) to 13 s (720 k-points) on 4 vCPUs (AMD EPYC), summing to 50 s.", "r²SCAN relaxation, 2 runs (8 atoms): 6 s (288 k-points, 5 steps) and 10 s (720 k-points, 4 steps) on 16 vCPUs (AMD EPYC).", "r²SCAN single point with band energies (8 atoms, 320 k-points, bands at 286 k-points): 11 s on 16 vCPUs (AMD EPYC).", "Together these used 11 vCPU-minutes."]}}